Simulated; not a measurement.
{"formula": "Cs3TeSe", "space_group": "P-6", "property": "relaxed structure and formation energy", "method": {"name": "r²SCAN+rVV10", "program": "dft"}, "notes": ["A learned potential took the relaxation's first steps, and DFT finished it. No distortion of lower symmetry was looked for, except any that an order of spins or orbitals brings, so the crystal may be unstable against one.", "The values with spin–orbit coupling rest on a further run, with no atom moved. All the others leave it out.", "The hull is built from a list of measured and predicted phases of these elements, in the same method. Most of those were relaxed by a learned potential and then loosely by DFT, which in a few left the potential's cell as it was.", "A label such as Cs1 counts that element's sites, in the structure's order.", "The formation energy is relative to bcc Cs, trigonal Te and trigonal Se.", "Our list of phases has no other structure of this formula, so none was compared.", "The gap in r²SCAN+rVV10 is typically 20 to 30% too narrow, by our tests."], "structure": {"cell": {"a": 9.563, "c": 5.915}, "sites": [["Cs", "3j", 0.0379, 0.4236, 0], ["Cs", "3k", 0.2806, 0.2441, 0.5], ["Te", "1a", 0, 0, 0], ["Te", "1d", "1/3", "2/3", 0.5], ["Se", "2i", "2/3", "1/3", 0.2966]], "relaxed_in": "r²SCAN+rVV10", "before_relaxation": {"source": "a calculated one from the Alexandria database", "space_group": "P-6", "cell": {"a": 9.819, "c": 5.929}, "sites": [["Cs", "3j", 0.0389, 0.4185, 0], ["Cs", "3k", 0.2826, 0.2493, 0.5], ["Te", "1a", 0, 0, 0], ["Te", "1d", "1/3", "2/3", 0.5], ["Se", "2i", "2/3", "1/3", 0.2958]]}}, "values": {"formation_energy_eV_per_atom": -1.236, "energy_above_hull_meV_per_atom": 0, "cohesive_energy_eV_per_atom": 2.74, "band_gap_eV": 1.34, "gap_is_direct": false, "least_direct_gap_eV": 1.62, "density_g_per_cm3": 4.29, "volume_Å3_per_atom": 46.85, "magnetic_order": "none", "formation_energy_with_spin_orbit_eV_per_atom": -1.234, "band_gap_with_spin_orbit_eV": 1.28, "least_direct_gap_with_spin_orbit_eV": 1.51, "dimensions_of_bonding": 3, "is_polar": false, "nearest_neighbours_Å": {"Se–Se": 2.41, "Cs–Se": 3.56, "Cs–Te": 3.81}, "neighbours": {"Cs1": "2 Se at 3.66 Å and 3 Te (1 at 3.88 and 2 at 3.95 Å) [distorted CsSe₂Te₃ square pyramid]", "Cs2": "2 Se at 3.56 Å and 3 Te (1 at 3.81 and 2 at 3.89 Å)", "Te1": "9 Cs (3 at 3.88 and 6 at 3.89 Å)", "Te2": "9 Cs (3 at 3.81 and 6 at 3.95 Å)", "Se": "1 Se at 2.41 Å and 6 Cs (3 at 3.56 and 3 at 3.66 Å)"}, "lowest_mixture_of_other_formulas": [{"formula": "Cs5Te3", "space_group": "I4/m", "share_of_atoms": 0.533, "formation_energy_eV_per_atom": -1.231, "structure_is_from": "the Materials Project"}, {"formula": "Cs2Se2", "space_group": "Pbam", "share_of_atoms": 0.267, "formation_energy_eV_per_atom": -1.179, "structure_is_by_analogy": true}, {"formula": "Cs2Se", "space_group": "Pnma", "share_of_atoms": 0.2, "formation_energy_eV_per_atom": -1.319, "structure_is_from": "the Materials Project"}], "energy_above_that_mixture_meV_per_atom": -1}, "notes_on_the_results": {"notes": ["The relaxed crystal is itself among the listed phases, one from Alexandria.", "No moments survive from a start with parallel spins.", "The band gap is indirect, from M to A. The least direct gap lies at H."], "on_the_method": {"known_error": "On compounds with a large volume per atom in our tests, it missed measured formation enthalpies by 0.06 eV per atom and volumes by 1.7% on average. Its competing phases and elements may have used any of our builds. Put on one zero, their energies agreed within 0.13 meV per atom in nine of ten, but about one magnetic run in fifty ended in another state."}}, "run_times": {"relaxation_and_ground_state": ["The learned potential PET-MAD, first guess at the structure, which DFT may not use (10 atoms): 16 s on 4 vCPUs (AMD EPYC).", "r²SCAN+rVV10 single point, 2 runs (10 atoms): 6 s (16 k-points) and 23 s (36 k-points, spin-polarised) on 4 vCPUs.", "r²SCAN+rVV10 relaxation, 2 runs (10 atoms): 39 s (36 k-points, 6 steps) and 39 s (112 k-points, 4 steps) on 4 vCPUs (Intel Xeon).", "r²SCAN+rVV10 single point with band energies, 2 runs (10 atoms, 36 k-points): 23 s (bands at 53 k-points) and 85 s (bands at 50 k-points) on 4 vCPUs.", "r²SCAN+rVV10+SOC single point with band energies (10 atoms, 16 k-points, bands at 10 k-points): 25 s on 4 vCPUs (AMD EPYC).", "Together these used 17 vCPU-minutes."]}}